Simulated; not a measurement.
{"formula": "Cu2HgSnTeS3", "space_group": "Cm", "property": "quasiparticle band gap", "method": {"name": "G₀W₀ from HSE06 with the DFT code's correction for the incomplete basis, without phonons or spin–orbit coupling", "program": "The DFT code, with the basis correction from", "known_error": "In our tests on 40 compounds of Cu, G₀W₀ from HSE06 with the basis correction and the self-energy's diagonal alone missed 27 measured band gaps by 0.2 eV on average (by 5% in the median) and by 0.9 at worst, and was too wide in 20 and too narrow in 7. It lay from 0.15 eV above to 0.96 eV above the 13 measured optical gaps, which excitons can lower, and differed from them by 14% in the median. Spin–orbit coupling was included in 1 of those tests."}, "notes": ["Spin–orbit coupling on Hg, Sn and Te can narrow the gap by tenths of an eV or more where their p or d states form a band edge, above all a degenerate one.", "The remaining notes are on the crystal's structure and ground state.", "r²SCAN puts Cu's and Ag's filled d levels too high, so such a compound's gap is typically 0.6 to 1.1 eV too narrow, and can close."], "structure": {"cell": {"a": 8.133, "b": 8.127, "c": 6.918, "beta": 125.11}, "sites": [["Cu", "4b", 0, 0.2234, 0], ["Hg", "2a", 0.4889, 0, 0.4655], ["Sn", "2a", 0.9668, 0, 0.4674], ["Te", "2a", 0.3774, 0, 0.7744], ["S", "2a", 0.8794, 0, 0.7538], ["S", "4b", 0.3453, 0.2612, 0.1969]], "relaxed_in": "r²SCAN", "starting_structure": "a calculated one from the Open Quantum Materials Database"}, "values": {"band_gap_eV": 0.67, "gap_type": "direct", "valence_top_at": "Γ", "conduction_bottom_at": "Γ", "least_direct_gap_eV": 0.67, "numerical_error_eV": 0.25, "quasiparticle_weight_at_valence_top": 0.72, "quasiparticle_weight_at_conduction_bottom": 0.76, "gap_between_the_same_states_in_HSE06_eV": 0.52, "gap_between_the_same_states_with_bare_exchange_eV": 6.6, "band_gap_with_spin_orbit_eV": null}, "ground_state": {"method": "r²SCAN", "program": "dft", "energy_above_hull_meV_per_atom": 70, "band_gap_eV": 0.0, "band_gap_with_spin_orbit_eV": 0.0, "magnetic_order": "none"}, "notes_on_the_results": {"notes": ["On 72 k-points, with the screening and the empty bands cut off at 100 eV, G₀W₀'s gap is an unconverged 0.37 eV between the final edge states. Extrapolating the mesh, from 32 and 72 points, changes that by +0.06 eV. The DFT code's own correction for the incomplete basis, taken from two further runs on that finer mesh, one without it and one with it and with the program's own choice of bands and screening cutoff, changes it by +0.25 eV. The numerical error is about ±0.25 eV, mostly from the basis. The basis's share of that error isn't measured for this crystal, but is taken as 40% of the correction, and at least 0.25 eV.", "The compact d levels of Cu converge very slowly with the basis in GW, so where they form a band edge, the gap rests on the DFT code's correction for that basis, and may be off by a few tenths of an eV.", "The gap with spin–orbit coupling isn't given. The coupling's effect is taken from r²SCAN's band edges, and without a hybrid the crystal has hardly any gap.", "As is usual, this G₀W₀ takes only the self-energy's diagonal, and linearises the quasiparticle equation. The weights Z are from the runs without the basis correction.", "The DFT code gives the quasiparticle levels and their correction for the basis, and our own scripts extrapolate them in k-points and interpolate them onto a denser mesh of k-points."]}, "run_times": {"this_property": ["G₀W₀@HSE06 quasiparticle energies with their ground state (8 atoms, 32 k-points, 478 bands, 100 eV screening cutoff): 32 s on 16 vCPUs (AMD EPYC).", "G₀W₀@HSE06 quasiparticle energies with their ground state (8 atoms, 72 k-points, 478 bands, 100 eV screening cutoff): 98 s on 60 vCPUs (Intel Xeon).", "r²SCAN single point with band energies (8 atoms, 245 k-points, bands at 25 k-points): 63 s on 4 vCPUs (Intel Xeon).", "G₀W₀@HSE06 quasiparticle energies without the basis correction, with their ground state (8 atoms, 72 k-points, 478 bands, 100 eV screening cutoff): 5.0 min on 4 vCPUs (Intel Xeon).", "G₀W₀@HSE06 quasiparticle energies with the basis correction, with their ground state (8 atoms, 72 k-points, 300 bands, 100 eV screening cutoff): 3.8 min on 4 vCPUs (Intel Xeon).", "Together these used 2.4 vCPU-hours."]}}